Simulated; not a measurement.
{"property": "capture of carriers at a defect's level", "host": "monoclinic HfO₂", "formula": "HfO2", "space_group": "P2_1/c", "defect": "La on a site of Hf next to an interstitial F", "symbol": "La_Hf–F_i", "level": "(+1/0)", "series": ["Capture at the levels of La_Hf–F_i in monoclinic HfO₂", "Capture at the (+1/0) level of La_Hf in monoclinic HfO₂, alone and with a neighbouring defect", "Capture at the (+1/0) level of F_i in monoclinic HfO₂, alone and with a neighbouring defect"], "method": "Every value is calculated by DFT, and not measured, in our plane-wave PAW DFT code. Each is under its method's name: the screened hybrid HSE06; DD-r²SCAN, which is r²SCAN with a share of 1/ε∞ = 0.22 of unscreened exact exchange; the middle-range hybrid HISS; or plain r²SCAN, whose gap is too narrow. The cell has 144 sites, on r²SCAN's lattice, with one mean-value k-point and smooth cutoffs centred on 510 eV (HSE06 and HISS) and 570 eV (DD-r²SCAN and r²SCAN). Each charge's start came from a search of many sites, shapes and spins in r²SCAN and HSE06, on an earlier build. HSE06 relaxed those starts. To find two states that a downhill path joins, one charge's structure is then given the other charge and relaxed. Each method relaxed both states at those spins, and followed each along the line through the minima, with closed shells kept unpolarised. Lower electronic states were searched for at both minima's structures, and not at the other points. The points take a looser SCF tolerance than the default, which moved a test's energy by under 0.2 meV. Where the carrier leaves its orbital on the defect, the difference of the two curves is extended as a straight line. Levels have Kumagai and Oba's correction (Phys. Rev. B 89, 195205), and count from that method's own band edges. The ions beyond the cell are added, as a second vibration that a point charge displaces, to the relaxation energies, Huang–Rhys factors, light, barriers and cross-sections. Cross-sections follow Alkauskas, Yan and Van de Walle (Phys. Rev. B 90, 075202), on each method's anharmonic curves. All take HSE06's electron–phonon coupling with the bands within 26 meV of the edge, uncorrected for the cell's charge, and a point charge's Sommerfeld factor at HSE06's harmonic mean mass. That analysis is by our own code. There is no spin–orbit coupling, dispersion term, vibrational entropy or narrowing of the gap by vibrations.", "lab_check": {"result": "This kind missed most of the marks that were set before it was compared with measurements. Only its levels passed. The figures are HSE06's, mostly for Si, Ge and GaN, and no gate oxide or silicon nitride was checked.", "levels": "Passed in HSE06 and DD-r²SCAN, and missed in the other two. 55 of 57 were found, and missed by 0.13 eV on average (10% of the gap), and by up to 0.67. DD-r²SCAN's missed by 0.13, HISS's by 0.18 and r²SCAN's by 0.28. Differences within a host missed by 0.14 eV, which is 90% of their mean size, though those over 0.2 eV had the right sign in 93% of pairs. The only three in oxides (Ga₂O₃ and ZnO) were all about 0.4 eV too shallow (34 to 71% of their depth). HSE06's gaps of GaN and AlN are 8% too narrow, and the other hybrids' 5 to 16% too wide. Oxides' gaps may be further off.", "relaxation_energies": "Missed. 20 were too large by 0.17 eV on average (53% of the measured mean), as an offset and not a factor, and the other hybrids' were larger still. In GaN about 0.07 eV of that comes from how the measured ones are defined. Changes within a host were good to 28%, and those over 0.1 eV had the right sign in 96% of pairs. Ten phonon energies were 37% too low, largely as they leave out the ions beyond the cell.", "light": "Missed. All 16 energies were too low, by 0.45 eV on average (17%; DD-r²SCAN's missed by 12% and HISS's by 11%) and by up to 1.3 in ZnO, though changes over 0.2 eV within a host all had the right sign. Ten widths in GaN were within 11% on average, but their order was unreliable.", "cross_sections": "Missed badly. 30 of 44 got a value. The 16 that release under three times their relaxation energy were off by a median factor of 10, and by up to 10⁵. The other 14 were off by a median factor of about 6,000, and by up to 10¹⁰ or more, nearly all too low, as were all 7 at attractive centres.", "barriers": "Missed. The cross-sections' own had a value for only 11, which missed by 0.02 eV on average, or as much as their size. Of the 16 classical barriers on the curves, 8 were under 0.1 eV, and the rest were 0.12 to 2.3 eV. So a high barrier or a small cross-section here doesn't show that the real capture is slow."}, "known_error": "A random sample, of 69 levels of 25 defects, was repeated in HSE06 in a cell about twice as large, at one k-point. In gaps over 2 eV the levels moved by 0.3% of the gap on average, the relaxation energies by 1.5% of their mean and the barriers by 5% of theirs. In narrower gaps those were 1.3%, 7% and 27%, the last mostly in a few cases. Cross-sections typically moved under twofold, but at worst by over 10⁵ (in Ge). By the later, fuller set of those repeats, about one in nine distances between the minima, and one in seven Huang–Rhys factors, moved by 10% or more. Searching 26 crossings in all coordinates changed their barriers by about 20% of their mean, and lowered 5 by over 0.1 eV. In a small cell, VASP's HSE06 repeated 172 sums of the two relaxation energies to 0.3% of their mean in the wider gaps, and to 0.5% in the narrower. In one more it ended in another electronic state, and was 55% higher. A barrier that rests on an extended curve is rough. Searching 61 defects again, with three times the random moves, found a lower state at 7 of their 183 stable charges (4%).", "definitions": "Q is the mass-weighted distance along the straight line from the higher charge's minimum (x = 0) to the lower's (x = 1). A charge's relaxation energy is its energy at the other's structure above its own minimum. Its phonon energy is from the cell's curvature along Q about that minimum, and its Huang–Rhys factor counts the phonons in its relaxation. A barrier on the curves is the least classical energy at which the two states meet, with the carrier at its band's edge. Tunnelling or a crossing off the line can make a real activation energy far lower, and a repulsive centre's field adds to it. Marcus's is (released − λ)²/4λ, for the mean relaxation energy λ, where the two are within twofold. A capture is inverted if it releases more than the final charge's relaxation energy. Light's energies are vertical ones, between the level and that band's edge. They're given where they lie in the gap and both charges keep the carrier on the defect, and don't show that it glows. A width is at half height, for a Gaussian. It takes one vibration along the line for all those in the cell, and so is narrower than they would give wherever soft and stiff ones both take part. A cross-section is for direct capture by many phonons alone, into one final structure, and is the coefficient over √(3kT/m), with the density-of-states mass. It leaves out capture through excited or hydrogen-like states, other vibrations, Auger capture and light, so a real one can be far larger. The carrier is taken to be in its band, though many oxides trap holes by themselves. A host's atom between the sites, with an empty site beside it, has sometimes just swung aside by about 1 Å, with its bonds whole. A small v is a vacancy.", "notes_with_values_in_HSE06_unless_they_name_another_method": ["In this host HSE06 traps a hole with no defect, about 0.11 eV from its band's edge. So a defect binds one only by as much as its level is deeper than that.", "Some of these results are doubtful; see the notes after them."], "band_gap_eV": {"HSE06": 5.72, "DD-r²SCAN": 6.58, "HISS": 6.58, "r²SCAN": 4.59}, "level_above_valence_band_eV": {"HSE06": 0.46, "DD-r²SCAN": 0.93, "HISS": 0.94, "r²SCAN": -0.13}, "distance_between_the_minima_u½Å": {"HSE06": 3.48, "DD-r²SCAN": 3.7, "HISS": 3.8, "r²SCAN": 2.86}, "longest_move_of_an_atom_Å": {"HSE06": 0.2, "DD-r²SCAN": 0.18, "HISS": 0.18, "r²SCAN": 0.18}, "part_of_each_relaxation_energy_from_ions_beyond_the_cell_eV": 0.28, "states": [{"charge": 1, "net_spin_μB": 1, "structure_in_HSE06": "One O lies between the sites, with 1 O at 1.45 Å, 2 Hf at 2.18 to 2.22 Å and 1 La at 2.56 Å. One F lies 0.98 Å from a 3-fold site of O, with 2 Hf at 2.18 to 2.21 Å, 5 O at 2.27 to 2.78 Å and 1 La at 2.46 Å. One La lies on a 7-fold site of Hf, with 7 O at 2.24 to 2.56 Å and 1 F at 2.46 Å.", "relaxation_is_a_rough_one_from_an_extended_curve_in": "HSE06, DD-r²SCAN, HISS and r²SCAN", "relaxation_energy_eV": {"HSE06": 1.22, "DD-r²SCAN": 1.22, "HISS": 1.45, "r²SCAN": 0.82}, "phonon_energy_meV": {"HSE06": 26, "DD-r²SCAN": 26, "HISS": 27, "r²SCAN": 19}, "Huang_Rhys_factor": {"HSE06": 39.0, "DD-r²SCAN": 40.0, "HISS": 47.0, "r²SCAN": 31.0}}, {"charge": 0, "net_spin_μB": 0, "structure_in_HSE06": "One O lies between the sites, with 1 O at 1.45 Å, 2 Hf at 2.17 to 2.20 Å and 1 La at 2.62 Å. One F lies 0.80 Å from a 3-fold site of O, with 2 Hf at 2.12 to 2.19 Å, 4 O at 2.34 to 2.58 Å and 1 La at 2.38 Å. One La lies on a 7-fold site of Hf, with 7 O at 2.23 to 2.62 Å and 1 F at 2.38 Å.", "relaxation_energy_eV": {"HSE06": 1.52, "DD-r²SCAN": 1.57, "HISS": 1.64, "r²SCAN": 1.15}, "phonon_energy_meV": {"HSE06": 30, "DD-r²SCAN": 29, "HISS": 29, "r²SCAN": 30}, "Huang_Rhys_factor": {"HSE06": 45.0, "DD-r²SCAN": 48.0, "HISS": 50.0, "r²SCAN": 32.0}}], "electron_capture": {"reaction": "La_Hf–F_i(+1) + e⁻ → La_Hf–F_i(0)", "centre": "attractive", "energy_released_eV": {"HSE06": 5.26, "DD-r²SCAN": 5.65, "HISS": 5.63, "r²SCAN": 4.71}, "barrier_on_the_curves_eV": {"DD-r²SCAN": "over 2.5", "HISS": "over 2.5"}, "Marcus's_barrier_eV": {"HSE06": "over 2.5", "DD-r²SCAN": "over 2.5", "HISS": "over 2.5", "r²SCAN": "over 2.5"}, "emitted_light_eV": {"HSE06": 3.75, "DD-r²SCAN": 4.08, "HISS": 3.99, "r²SCAN": 3.57}, "its_width_at_0_K_eV": {"HSE06": 0.59, "DD-r²SCAN": 0.58, "HISS": 0.58, "r²SCAN": 0.59}, "doubts_on_the_cross_section": "In HSE06 the capture releases over three times its relaxation energy, where one vibration gives far too little, and other routes usually take over. An attractive centre often captures much faster through its hydrogen-like states.", "direct_multiphonon_cross_section_at_300_K_cm²": {"HSE06": "under 1e-24", "DD-r²SCAN": "under 1e-24", "HISS": "under 1e-24", "r²SCAN": "under 1e-24"}, "in_HSE06": {"coupling_eV_per_u½Å": 0.015, "coupling_taken_at": "La_Hf–F_i(+1)", "Sommerfeld_factor_at_300_K": 10.0}}, "hole_capture": {"reaction": "La_Hf–F_i(0) + h⁺ → La_Hf–F_i(+1)", "centre": "neutral", "energy_released_eV": {"HSE06": 0.46, "DD-r²SCAN": 0.93, "HISS": 0.94, "r²SCAN": -0.13}, "barrier_rests_on_an_extended_curve_in": "HSE06, DD-r²SCAN, HISS and r²SCAN", "barrier_on_the_curves_eV": {"DD-r²SCAN": 0.02, "HISS": 0.05}, "Marcus's_barrier_eV": {"HSE06": 0.15, "DD-r²SCAN": 0.04, "HISS": 0.06, "r²SCAN": 0.31}, "absorbed_light_that_frees_the_carrier_eV": {"HSE06": 1.97, "DD-r²SCAN": 2.5, "HISS": 2.59, "r²SCAN": 1.02}, "doubts_on_the_cross_section": "A value over 1.4e-14 cm² passes what s-wave scattering allows at 300 K, so it only shows that the capture is very fast.", "direct_multiphonon_cross_section_at_300_K_cm²": {"HSE06": 8.9e-16, "DD-r²SCAN": 6.4e-14, "HISS": 2.1e-14, "r²SCAN": 1.1e-18}, "its_range_among_the_hybrids_in_decades": 1.9, "in_HSE06": {"coupling_eV_per_u½Å": 0.053, "coupling_taken_at": "La_Hf–F_i(+1)", "Sommerfeld_factor_at_300_K": 1.0, "coefficient_at_300_K_cm³_per_s": 5.9e-09, "cross_section_cm²": {"150 K": 1.4e-16, "450 K": 2.1e-15}, "its_activation_energy_near_300_K_eV": 0.06}}, "agreement_between_methods": {"the_level_lies": {"in the gap's lower half": "HSE06, DD-r²SCAN and HISS", "outside the gap": "r²SCAN"}, "the_lower_barrier_on_the_curves_is": {"the hole's": "HSE06, DD-r²SCAN, HISS and r²SCAN"}, "the_electron's_capture_is": {"inverted": "HSE06, DD-r²SCAN, HISS and r²SCAN"}, "the_hole's_capture_is": {"not inverted": "HSE06, DD-r²SCAN, HISS and r²SCAN"}, "range_of_λ_among_the_hybrids_as_percent_of_its_mean": 12}, "atoms_in_HSE06": {"orbital_that_takes_the_carrier": "By Löwdin's projections at x = 0.5 and one k-point, which can make like atoms differ, it has 55% on O4 (mostly p) and 19% on O12 (mostly p), and 8% on the half of the atoms that is furthest from the defect.", "bonds_and_near_distances_that_change_most_Å_from_+1_to_0": ["O4–O12 2.35 → 2.63", "Hf2–O4 2.211 → 2.059", "O12–Hf6 2.232 → 2.106", "Hf4–O4 2.193 → 2.068", "O10–Hf2 2.134 → 2.257", "Hf5–O4 2.161 → 2.060", "O11–Hf4 2.235 → 2.323"], "columns": "atom | place at x = 0, in Å from the defect's middle | move to x = 1, in Å | moments at x = 0 and 1, in μB | Bader charges likewise", "nearest_atoms": ["O1 | -0.80 -0.04 1.25 | 0.01 -0.01 0.09 | 0.00 0.00 | -0.71 -0.71", "F1 | -0.36 -0.81 -1.12 | -0.01 0.08 0.17 | 0.04 0.00 | -0.80 -0.81", "La1 | 1.16 0.85 -0.13 | 0.02 0.02 0.01 | 0.00 0.00 | 2.21 2.21", "O2 | -0.93 -1.06 2.27 | -0.03 -0.04 0.05 | 0.00 0.00 | -0.74 -0.75", "Hf1 | -1.74 -1.75 0.28 | 0.00 0.01 0.02 | 0.00 0.00 | 2.78 2.78", "Hf2 | -1.34 0.64 -2.47 | 0.07 -0.11 -0.04 | 0.01 0.00 | 2.77 2.76", "Hf3 | -2.12 0.62 2.90 | 0.00 0.00 0.01 | 0.00 0.00 | 2.77 2.77", "O3 | 0.02 2.64 0.61 | -0.01 -0.01 0.01 | 0.00 0.00 | -1.34 -1.34", "O4 | 0.13 -0.76 -3.34 | -0.12 -0.14 0.09 | 0.68 0.00 | -0.90 -1.34", "O5 | 2.02 -0.68 1.38 | 0.00 -0.01 0.00 | 0.00 0.00 | -1.39 -1.39", "O6 | 0.36 1.65 -2.19 | 0.03 -0.02 -0.01 | 0.00 0.00 | -1.34 -1.35", "O7 | 2.88 2.13 -1.24 | 0.01 0.01 0.00 | 0.00 0.00 | -1.40 -1.40", "O8 | -2.77 -0.56 -1.33 | 0.01 -0.02 -0.02 | 0.00 0.00 | -1.41 -1.41", "O9 | 2.47 -0.72 -1.44 | -0.01 0.01 -0.01 | 0.00 0.00 | -1.39 -1.39", "Hf4 | 1.78 -2.11 -2.82 | -0.11 0.05 -0.01 | 0.01 0.00 | 2.77 2.77", "O10 | -2.25 2.04 -1.14 | 0.00 0.00 0.00 | 0.00 0.00 | -1.41 -1.42", "O11 | 2.82 -3.16 -1.14 | -0.01 0.01 0.02 | 0.00 0.00 | -1.40 -1.41", "Hf5 | -0.83 -1.70 -5.03 | 0.05 0.07 0.02 | 0.00 0.00 | 2.77 2.77", "O12 | 0.40 -0.15 -5.59 | 0.01 0.02 -0.15 | 0.20 0.00 | -1.25 -1.36", "Hf6 | -0.37 0.55 -7.57 | 0.02 -0.01 -0.02 | 0.01 0.00 | 2.77 2.77"]}, "curves_in_HSE06": {"columns": "x | Q in u½Å | the cell's energy in eV above its own minimum, of La_Hf–F_i(+1) | of La_Hf–F_i(0). Brackets mark a point that the curve leaves out, as one charge's electrons are changing their state there or before it, and a dash one that wasn't obtained.", "points": ["-1.54 | -5.37 | 2.607 | 7.640", "-1.14 | -3.98 | 1.406 | 5.502", "-0.76 | -2.64 | 0.608 | 3.745", "-0.39 | -1.35 | 0.154 | 2.350", "0.00 | 0.00 | 0.000 | 1.231", "0.25 | 0.87 | 0.060 | 0.697", "0.50 | 1.74 | 0.224 | 0.311", "0.75 | 2.61 | (0.425) | 0.078", "1.00 | 3.48 | (0.492) | 0.000", "1.33 | 4.64 | (0.636) | 0.142", "1.69 | 5.86 | (1.074) | 0.603", "2.04 | 7.10 | (1.842) | 1.403", "2.42 | 8.40 | – | 2.602"]}, "host_crystal": {"primitive_cell_Å": ["5.1136 0.0000 -0.0068", "0.0000 5.1816 0.0000", "-0.8647 0.0000 5.2237"], "supercell_matrix": [[-1, 2, -1], [1, 2, 1], [2, -1, -1]], "nearest_image_Å": 12.4, "means_over_directions_in_r²SCAN": {"optical_permittivity": 4.55, "static_permittivity": 17.6, "mean_longitudinal_optical_phonon_meV": 83}, "masses_of_one_band_and_valley_in_HSE06": {"electron": {"density_of_states": 1.6, "harmonic_mean": 1.3}, "hole": {"density_of_states": 3.1, "harmonic_mean": 2.7}}}, "notes_on_the_results": {"notes_with_values_in_HSE06_unless_they_name_another_method": ["In r²SCAN the level lies outside the gap, so one of the two charges would give up its carrier to a band.", "With no defect, this host traps two holes in HSE06 as an O–O bond, and this level is little deeper than that, if at all. "]}, "run_times": ["HSE06 relaxation and search for lower electronic states in our DFT code, 3 runs (145 atoms): 32 to 37 s each on one H100.", "HSE06 in our DFT code: both charges' relaxations, the points of both curves, and the searches for lower electronic states (145 atoms): 279 s on one H100.", "HSE06 relaxation of the perfect supercell, and band edges in the primitive cell, in our DFT code (144 atoms): 19 s on one H200.", "HSE06 electron–phonon couplings with the band edges in our DFT code (145 atoms): 137 s on one H100.", "DD-r²SCAN in our DFT code: both charges' relaxations, the points of both curves, and the searches for lower electronic states (145 atoms): 404 s on one H100.", "DD-r²SCAN relaxation of the perfect supercell, and band edges in the primitive cell, in our DFT code (144 atoms): 26 s on one H200.", "HISS in our DFT code: both charges' relaxations, the points of both curves, and the searches for lower electronic states (145 atoms): 310 s on one H100.", "HISS relaxation of the perfect supercell, and band edges in the primitive cell, in our DFT code (144 atoms): 49 s on one H200.", "r²SCAN in our DFT code: both charges' relaxations, the points of both curves, and the searches for lower electronic states (145 atoms): 1,611 s on 32 vCPUs (AMD EPYC 9755).", "r²SCAN relaxation of the perfect supercell, and band edges in the primitive cell, in our DFT code (144 atoms): 21 s on 32 vCPUs (AMD EPYC)."]}